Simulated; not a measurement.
{"formula": "Gd4Al4O11", "space_group": "Pm", "property": "surface energy and band edges", "of": {"face": "(0 1 0)", "termination": "half a plane of Gd2O, with 2 O at 1.57 Å beneath it as cut"}, "method": {"name": "r²SCAN on a slab, with HSE06 for the band edges that are marked so", "program": "dft", "known_error": "Magnets with a gap are untested, and on ten faces of other crystals ionisation energies were on average 0.8 eV too low in r²SCAN and 0.4 eV off in HSE06, and up to 1.7 and 1.1 too low."}, "notes": ["The slab was started in the crystal's magnetic order, and no other was tried at the face.", "The band edges are the crystal's own, and leave out the face's states in the gap.", "The moments are sizes, for each element's outermost atoms, however deep those lie. Each is within a sphere whose radius is about 0.4 of its atom's shortest bond, so a change in that bond at the face changes the value by that alone.", "The cut leaves half of one plane on each side, and a face that ends in a whole plane can have very different values.", "The slab's atoms weren't shaken in DFT, so any distortion that orders the orbitals at the face may have been missed. In our tests with a U on six faces whose ions have a choice of orbitals, shaking lowered two surface energies, by 12 and 23%.", "The slab is bare and stoichiometric. A learned potential (PET-OMat, with Tb for Gd) chose its cut and starting positions, from which r²SCAN relaxed it, with its middle held. A reconstruction may have been missed.", "The remaining notes are on the crystal's structure and ground state.", "The gap in r²SCAN is typically 20 to 30% too narrow, by our tests.", "r²SCAN can choose the wrong magnetic order, or give one to a crystal that really has none."], "structure": {"cell": {"a": 5.243, "b": 7.415, "c": 5.298, "beta": 90.17}, "sites": [["Gd", "1a", 0, 0, 0], ["Gd", "1a", 0.4848, 0, 0.5013], ["Gd", "1b", 0.4994, 0.5, 0.5746], ["Gd", "1b", 0.9855, 0.5, 0.0781], ["Al", "2c", 0.4931, 0.2511, 0.0383], ["Al", "2c", 0.9919, 0.2515, 0.5392], ["O", "1a", 0.5633, 0, 0.0547], ["O", "1a", 0.9211, 0, 0.5516], ["O", "1b", 0.422, 0.5, 0.0233], ["O", "2c", 0.2094, 0.2144, 0.2553], ["O", "2c", 0.2766, 0.2126, 0.7536], ["O", "2c", 0.7098, 0.2891, 0.3228], ["O", "2c", 0.7767, 0.2862, 0.823]], "relaxed_in": "r²SCAN", "starting_structure": "a calculated one from the Open Quantum Materials Database", "slab": {"atoms": 114, "thickness_A": 22.2, "surface_cell": {"a": 5.3, "b": 10.49, "gamma": 89.8}}}, "values": {"surface_energy_J_per_m2": 1.62, "ionisation_energy_eV": 2.4, "electron_affinity_eV": 1.15, "ionisation_energy_hse06_eV": 2.53, "electron_affinity_hse06_eV": 0.13, "gap_at_face_eV": 0.58, "empty_surface_states_below_conduction_bottom_eV": 0.67, "tensile_surface_stress_averaged_over_directions_N_per_m": 1.6, "outer_atoms_move_out_from_slab_middle_A": {"Gd": -0.21, "O": 0.06}, "moment_within_spheres_of_topmost_atoms_μB": {"Gd": 6.85}, "their_moment_within_spheres_in_the_crystal_μB": {"Gd": 6.88}}, "ground_state": {"method": "r²SCAN", "program": "dft", "energy_above_hull_meV_per_atom": 75, "magnetic_order": "ferrimagnetic"}, "notes_on_the_results": {"notes": ["The cut breaks 21.6 Gd–O (2.34 to 2.61 Å) and 3.6 Al–O (1.88 Å) bonds per nm², besides 7.2 Gd–O (2.97 to 3.11 Å) contacts, for the two new faces together.", "The remaining notes are on the crystal's structure and ground state.", "Its opposed Gd moments are equal, as in an antiferromagnet, and it counts as ferrimagnetic only because no symmetry relates their sites."]}, "run_times": {"this_property": ["The learned potential PET-OMat, first guess at the structure, which DFT may not use (19 atoms): 12 s on 4 vCPUs (AMD EPYC).", "The learned potential PET-OMat, screening and relaxations of candidate slabs, 4 runs (at most 96 atoms): from 93 s (1 face) to 4.5 min (13 faces) on 16 vCPUs, summing to 10 min.", "r²SCAN single point, 18 runs (spin-polarised): from 19 s (38 atoms, 30 k-points) to 15 min (114 atoms, 48 k-points, cell with vacuum) on 16 vCPUs (AMD EPYC), summing to 42 min.", "r²SCAN single point, 2 runs (19 atoms, 60 k-points, spin-polarised): 31 to 34 s each on 4 vCPUs (AMD EPYC).", "r²SCAN relaxation in a fixed cell, 6 runs (spin-polarised, cell with vacuum): from 61 s (38 atoms, 12 k-points, 7 steps) to 5.0 min (114 atoms, 15 k-points, 5 steps) on 16 vCPUs (AMD EPYC), summing to 14 min.", "r²SCAN single point with band energies, 3 runs (bands at 22 k-points, spin-polarised, cell with vacuum): from 2.5 min (57 atoms, 24 k-points) to 9.6 min (114 atoms, 18 k-points) on 16 vCPUs (AMD EPYC), summing to 15 min.", "r²SCAN single point with band energies (19 atoms, 32 k-points, bands at 1 k-point, spin-polarised): 22 s on 4 vCPUs (AMD EPYC).", "HSE06 single point with band energies (19 atoms, 32 k-points, bands at 2 k-points, spin-polarised): 91 s on 16 vCPUs (Intel Xeon).", "HSE06 single point, 3 runs (spin-polarised, cell with vacuum): from 3.4 min (38 atoms, 12 k-points) to 12 min (76 atoms, 8 k-points) on 16 vCPUs (AMD EPYC), summing to 20 min.", "Together these used 27 vCPU-hours.", "These runs were for 4 cuts of its faces together."]}}